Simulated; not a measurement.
{"formula": "EuTc2O8", "space_group": "P-3m1", "property": "one free layer's structure and bands, and the energy to peel it off the crystal", "method": {"name": "r²SCAN+rVV10, with HSE06 for the gap that is marked so", "program": "our DFT code", "known_error": "Layers with moments or a Hubbard U are all but untested against measurement, and in our tests of r²SCAN+rVV10 on others its exfoliation energies lay within the wide scatter of measurements for three crystals and 35% under the one measurement for a fourth, the gaps of 11 monolayers were on average a fifth narrower than tunnelling spectra give on a substrate (which itself narrows them), and the ionisation energies of three dichalcogenides were within 0.15 eV of the usual values on a substrate, so that with the narrow gaps their affinities came out 0.4 to 0.6 eV too large, while wide-gap BN's ionisation energy was 1.5 eV too small. Those tests were all without HSE06."}, "notes": ["The layer's values leave out spin–orbit coupling.", "The free layer keeps the order of spins that it has within the crystal, and no other was tried.", "Without a Hubbard U, r²SCAN can turn an insulating oxide or halide with moments into a metal, so the real layer may have a much wider gap.", "The shortest contact between the crystal's layers is O–O.", "The layer was relaxed with about 14 Å of vacuum between its images, keeping its symmetry, and wasn't tested for distortions or unstable vibrations. Its cell is converged to about 0.3% by its stress, with any steps made between relaxations in fixed cells.", "The space group and the ground state are the bulk crystal's, as are the sizes of the errors in the later notes, though their warnings about the method hold for the layer too.", "The remaining notes are on the crystal's structure and ground state.", "r²SCAN can make the volume of a compound of divalent Eu 5% too small."], "caution": "Some of these results are doubtful; see the notes after them.", "values": {"exfoliation_energy_meV_per_Å2": 25.5, "exfoliation_energy_meV_per_atom": 81, "layer_band_gap_eV": 0.13, "layer_gap_is_direct": null, "layer_least_direct_gap_within_one_spin_eV": 0.13, "layer_least_direct_gap_at": "Γ", "layer_band_gap_hse06_eV": 0.77, "layer_ionisation_energy_eV": 5.49, "layer_electron_affinity_eV": 5.36, "layer_magnetic_order": "ferromagnetic", "layer_net_moment_μB_per_formula_unit": 7.0, "layer_thickness_between_outermost_nuclei_Å": 7.12, "layer_strain_when_freed_percent": -1.4, "layer_spacing_in_the_crystal_Å": 4.9, "shortest_contact_between_layers_Å": 3.14}, "structure": {"free_layer": {"layer_group_in_its_standard_setting": "p-3m1", "cell": {"a": 6.279, "b": 6.279, "gamma": 120.0}, "columns": ["element", "x", "y", "height_Å", "moment_within_its_sphere_μB"], "atoms": [["Eu", 0.0, 0.0, 0.0, 6.43], ["Tc", 0.3333, 0.6667, -1.884, 0.08], ["Tc", 0.6667, 0.3333, 1.884, 0.08], ["O", 0.3333, 0.6667, -3.56, 0.02], ["O", 0.183, 0.366, -1.303, -0.01], ["O", 0.183, 0.817, -1.303, -0.01], ["O", 0.634, 0.817, -1.303, -0.01], ["O", 0.366, 0.183, 1.303, -0.01], ["O", 0.817, 0.183, 1.303, -0.01], ["O", 0.817, 0.634, 1.303, -0.01], ["O", 0.6667, 0.3333, 3.56, 0.02]], "relaxed_in": "r²SCAN+rVV10"}, "bulk_crystal": {"cell": {"a": 6.366, "c": 4.9}, "sites": [["Eu", "1a", 0, 0, 0], ["Tc", "2d", "1/3", "2/3", 0.3637], ["O", "2d", "1/3", "2/3", 0.7095], ["O", "6i", 0.1841, 0.8159, 0.2555]], "relaxed_in": "r²SCAN+rVV10", "starting_structure": "a guess, made by putting other elements into another crystal's structure, and relaxing or resizing it with learned potentials"}}, "ground_state": {"method": "r²SCAN+rVV10", "program": "our DFT code", "energy_above_hull_meV_per_atom": 6, "magnetic_order": "ferromagnetic", "kind_of_order_is_decided_in_this_method": false}, "notes_on_the_results": {"notes": ["Those differ slightly, which adds to the error of any difference between the runs, and can by itself fail a check.", "The layer's gap comes out indirect, with its valence top at M and its conduction bottom at Γ, but by under 0.1 eV, too little for the method to settle.", "In HSE06, by our DFT code, at the same positions and without spin–orbit coupling, the layer's gap is 0.77 eV. With divalent europium this gap depends on the code: VASP's is usually about 0.3 eV narrower than our DFT code's. The crystal's gap in HSE06 is 0.45 eV.", "The remaining notes are on the crystal's structure and ground state.", "The crystal's relaxation moved far from the starting structure.", "The magnetic order is undecided, since the lowest states are too close to rank with confidence.", "r²SCAN puts europium's filled 4f states too high, which often closes a gap, and then makes its magnetic order unreliable. In that functional the crystal's electrons nearly fill whole bands, so the real one may well be a semiconductor.", "r²SCAN+rVV10 can choose the wrong magnetic order in a metal."]}, "run_times": {"this_property": ["Our DFT code, r²SCAN+rVV10 single point, 3 runs (11 atoms, spin-polarised): from 9 s (81 k-points, cell with vacuum) to 48 s (1,134 k-points) on 16 vCPUs (AMD EPYC), summing to 73 s.", "Our DFT code, r²SCAN+rVV10 single point (11 atoms, 25 k-points, spin-polarised, cell with vacuum): 18 s on 4 vCPUs (AMD EPYC).", "Our DFT code, r²SCAN+rVV10 relaxation in a fixed cell, 3 runs (11 atoms, 81 k-points, spin-polarised, cell with vacuum): from 20 s (5 steps) to 33 s (6 steps) on 16 vCPUs (AMD EPYC), summing to 73 s.", "Our DFT code, r²SCAN+rVV10 single point with band energies, 2 runs (11 atoms, 25 k-points, spin-polarised, cell with vacuum): 13 s (bands at 20 k-points) and 24 s (bands at 50 k-points) on 16 vCPUs (AMD EPYC).", "Our DFT code, HSE06 single point with band energies, 5 runs (11 atoms, bands at 4 k-points, spin-polarised): from 4.1 min (150 k-points) to 6.0 min (16 k-points, cell with vacuum) on 16 vCPUs (AMD EPYC), summing to 24 min.", "Our DFT code, PBEsol+U single point, 2 runs (11 atoms, spin-polarised): 7 s (18 k-points) and 14 s (9 k-points, cell with vacuum) on 4 vCPUs (AMD EPYC).", "Our DFT code, HSE06 single point (11 atoms, 16 k-points, spin-polarised, cell with vacuum): 2.3 min on 16 vCPUs (Intel Xeon).", "Our DFT code, PBEsol+U search for the lowest filling of the orbitals (11 atoms, 18 k-points, spin-polarised, light settings): 45 s on 4 vCPUs (AMD EPYC).", "Our DFT code, PBEsol+U single point (11 atoms, 18 k-points, spin-polarised): 6 s on 4 vCPUs (AMD EPYC).", "Together these used 7.9 vCPU-hours."]}}